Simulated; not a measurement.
{"formula": "HgCdI2", "space_group": "R3m", "property": "relaxed structure and formation energy", "method": {"name": "r²SCAN+rVV10", "program": "our DFT code"}, "notes": ["A learned potential took the relaxation's first steps, and DFT finished it. No distortion of lower symmetry was looked for, except any that an order of spins or orbitals brings, so the crystal may be unstable against one.", "The values with spin–orbit coupling rest on a further run, with no atom moved. All the others leave it out. In our tests on six compounds, our DFT code and VASP differed by 0.01 eV per atom on average in the coupling's effect on the formation energy.", "The hull is built from a list of measured and predicted phases of these elements, in the same method. Most of those were relaxed by a learned potential and then loosely by DFT, which in a few left the potential's cell as it was.", "A label such as I1 counts that element's sites, in the structure's order.", "The formation energy is relative to solid Hg, hcp Cd and solid I₂.", "Our list of phases has no other structure of this formula, so none was compared.", "The gap of a halide in r²SCAN+rVV10 is typically 25 to 35% too narrow, by our tests."], "values": {"formation_energy_eV_per_atom": -0.446, "energy_above_hull_meV_per_atom": 87, "cohesive_energy_eV_per_atom": 1.69, "band_gap_eV": 2.16, "gap_is_direct": false, "least_direct_gap_eV": 2.32, "density_g_per_cm3": 6.47, "volume_Å3_per_atom": 36.36, "magnetic_order": "none", "formation_energy_with_spin_orbit_eV_per_atom": -0.414, "band_gap_with_spin_orbit_eV": 2.09, "least_direct_gap_with_spin_orbit_eV": 2.29, "dimensions_of_bonding": 3, "is_polar": true, "nearest_neighbours_Å": {"Cd–I": 2.99, "Hg–I": 3.86}, "neighbours": {"Hg": "6 I (3 at 3.86 and 3 at 3.88 Å)", "Cd": "6 I at 2.99 Å [CdI₆ octahedron]", "I1": "3 Cd at 2.99 Å and 3 Hg at 3.86 Å", "I2": "3 Cd at 2.99 Å and 3 Hg at 3.88 Å"}, "lowest_mixture_of_other_formulas": [{"formula": "CdI2", "space_group": "P6_3mc", "share_of_atoms": 0.75, "formation_energy_eV_per_atom": -0.71, "structure_is_from": "the Materials Project"}, {"formula": "Hg", "share_of_atoms": 0.25}], "energy_above_that_mixture_meV_per_atom": 87}, "structure": {"cell": {"a": 4.197, "c": 28.6}, "sites": [["Hg", "3a", 0, 0, 0], ["Cd", "3a", 0, 0, 0.1671], ["I", "3a", 0, 0, 0.5615], ["I", "3a", 0, 0, 0.7728]], "relaxed_in": "r²SCAN+rVV10", "before_relaxation": {"source": "a calculated one from the Alexandria database", "space_group": "R3m", "cell": {"a": 4.3, "c": 31.103}, "sites": [["Hg", "3a", 0, 0, 0], ["Cd", "3a", 0, 0, 0.1677], ["I", "3a", 0, 0, 0.5569], ["I", "3a", 0, 0, 0.7787]]}}, "notes_on_the_results": {"notes": ["Through its 6 I, Hg shares a face with 1 Cd, edges with 6 Hg and 3 Cd, and corners with 9 Cd. Through its 6 I, Cd shares a face with 1 Hg, edges with 3 Hg and 6 Cd, and corners with 9 Hg.", "The crystal's strongest bonds, judged by their lengths, formed layers before its relaxation, and now form a three-dimensional network. A bond that joins them, Hg–I, has shortened from 4.22 to 3.86 Å.", "No moments survive from a start with parallel spins.", "The band gap is indirect, from a point near k = (0.27, 0.27, 0) to the zone-boundary point k = (0, 0.5, 1). The least direct gap lies at the zone-boundary point k = (0, 0.5, 1). Here k is in the reciprocal axes of the conventional cell."], "on_the_method": {"known_error": "On compounds with a large volume per atom in our tests, it missed measured formation enthalpies by 0.06 eV per atom and volumes by 1.7% on average. Its competing phases and elements may have used any of our builds. Put on one zero, their energies agreed within 0.13 meV per atom in nine of ten, but about one magnetic run in fifty ended in another state."}}, "run_times": {"relaxation_and_ground_state": ["The learned potential PET-MAD, first guess at the structure, which DFT may not use (4 atoms): 10 s on 4 vCPUs (AMD EPYC).", "Our DFT code, r²SCAN+rVV10 single point, 2 runs (4 atoms): 6 s (49 k-points) and 9 s (81 k-points, spin-polarised) on 4 vCPUs (Intel Xeon).", "Our DFT code, r²SCAN+rVV10 relaxation, 2 runs (4 atoms): 14 s (81 k-points, 5 steps) and 23 s (338 k-points, 4 steps) on 4 vCPUs (Intel Xeon).", "Our DFT code, r²SCAN+rVV10 single point with band energies, 2 runs (4 atoms, 100 k-points): 8 s (bands at 27 k-points) and 12 s (bands at 61 k-points) on 4 vCPUs (Intel Xeon).", "Our DFT code, r²SCAN+rVV10+SOC single point with band energies (4 atoms, 49 k-points, bands at 10 k-points): 14 s on 4 vCPUs (Intel Xeon).", "Together these used 6.4 vCPU-minutes."]}}